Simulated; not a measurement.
{"formula": "La2GeTaN5", "space_group": "Cmc2_1", "property": "spin–orbit splittings at the band edges", "method": {"name": "r²SCAN with spin–orbit coupling", "program": "dft", "known_error": "In our tests on 11 semiconductors with no atom heavier than tellurium, r²SCAN's split-off energies were typically 5% under the measured ones (in Carrier and Wei, arXiv:cond-mat/0403409), while its gaps are usually too narrow, and its spin splittings have had only one test against measurement (Sakano et al., arXiv:1205.3005)."}, "notes": ["The bands, and so the gap, were made self-consistent with spin–orbit coupling, with no atom moved.", "Coordinates of k are in the reciprocal axes of the conventional cell."], "values": {"r²SCAN_gap_without_the_coupling_eV": 0.91, "r²SCAN_gap_with_the_coupling_eV": 0.9, "valence_top_at": "near k = (0.08, 0, 0)", "conduction_bottom_at": "zone-boundary point k = (0, 1, 0)", "valence_spin_splitting_meV": 12, "conduction_spin_splitting_meV": 0, "conduction_spin_splitting_coefficient_α_eV_Å": 0.1}, "structure": {"cell": {"a": 3.255, "b": 14.723, "c": 10.397}, "sites": [["La", "4a", 0, 0.1121, 0], ["La", "4a", 0, 0.1264, 0.3805], ["Ge", "4a", 0, 0.4472, 0.2376], ["Ta", "4a", 0, 0.2171, 0.6685], ["N", "4a", 0, 0.0473, 0.6441], ["N", "4a", 0, 0.2876, 0.0399], ["N", "4a", 0, 0.3199, 0.2997], ["N", "4a", 0, 0.3443, 0.6858], ["N", "4a", 0, 0.499, 0.8962]], "relaxed_in": "r²SCAN", "starting_structure": "a calculated one from the Alexandria database"}, "ground_state": {"method": "r²SCAN", "program": "dft", "energy_above_hull_meV_per_atom": 74, "magnetic_order": "none"}, "notes_on_the_results": {"notes": ["Without the coupling, neither edge is a threefold level that lies clear of the other bands, so no split-off energy is given.", "Spins at the valence edge: the band's two branches lie 12 meV apart. The edge lies 0.161 Å⁻¹ from Γ, where time reversal makes them meet, and 8.8 meV higher than the band there. Near Γ they part by 2αk, with α of 0.13 eV Å along [0 1 0] and next to nothing across it. But the edge lies in a direction in which they part far less, so it has been moved by something else, and no linear coefficient describes it.", "Spins at the conduction edge: the band's two branches lie within 1 meV of each other. Near the zone-boundary point k = (0, 1, 0) they part by 2αk, with a linear coefficient α of 0.10 eV Å along [1 0 0], under 0.05 along [0 1 0], and next to nothing at right angles to both. The spins mix Rashba's pattern with Dresselhaus's. Their component along any one axis makes up at most 89% of their squared length, with each direction of k weighted by its splitting squared. Rashba's pattern makes up 81% of the spins' squared length, with the same weights.", "The remaining notes are on the crystal's structure and ground state.", "At its size, the gap in r²SCAN is typically 20 to 40% too narrow, by our tests, and can be under half the real one."]}, "run_times": {"this_property": ["r²SCAN+SOC single point with band energies (18 atoms, 81 k-points, with a search for the band edges over many further k-points): 64 s on 16 vCPUs (AMD EPYC)."]}}